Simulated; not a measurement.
{"formula": "CdZnO2", "space_group": "P-4m2", "property": "orbital make-up of the electronic states", "method": {"name": "r²SCAN, with Löwdin's projections of the states", "program": "our DFT code", "known_error": "In our tests on 61 crystals, our DFT code and VASP agreed within 0.05 eV on a centre and 1 point on a share nine times in ten, but another choice of orbitals often changes a share by 10 to 60% of itself, and typically moves a centre by 0.1 eV, or by 0.3 for an early metal's d and 0.7 for a metal's p."}, "notes": ["Our DFT code projects the states on free atoms' orbitals, made orthogonal by Löwdin's method, and our own script averages over energy, so counts and shares are approximate.", "A shell's centre is the mean energy of the middle 80% of its filled states, over all its element's atoms, and its marks are the means around their 10% and 90% points. Its count includes its share of the bonds, so a formally empty shell has one too.", "What a shell has below the lowest energy that is counted, as in the 2s bands of N, O and F, is left out, so its count can be short.", "In our tests against measurement (in arXiv:1505.05245 and arXiv:2007.11150), r²SCAN put the d states of Zn and Cd 1.6 to 3.2 eV too high.", "Energies are from the valence-band top, and states are counted down to −12 eV, or −17 for Cd 4d and Zn 3d. A shell may have gaps between its marks, so its centre is a mean and needn't be a level. Weight in a distant band can pull a mark far out, and the centre too.", "The shares of the highest filled and the lowest empty state are means over any states that are degenerate with them. Those within 0.3 eV can differ, since a flatter band nearby can outweigh that state.", "The remaining notes are on the crystal's structure and ground state.", "The gap of an oxide of Zn, Cd, In or tetravalent Sn in r²SCAN is often half the real one."], "caution": "Some of these results are doubtful; see the notes after them.", "structure": {"cell": {"a": 3.363, "c": 4.9}, "sites": [["Cd", "1a", 0, 0, 0], ["Zn", "1c", 0.5, 0.5, 0.5], ["O", "2g", 0, 0.5, 0.2851]], "relaxed_in": "r²SCAN", "starting_structure": "a calculated one from the Alexandria database"}, "values": {"filled_shells": {"Cd 4d": {"electrons_per_atom": 9.9, "centre_eV": -6.86, "lower_mark_eV": -7.3, "upper_mark_eV": -5.0}, "Zn 3d": {"electrons_per_atom": 9.9, "centre_eV": -4.51, "lower_mark_eV": -5.3, "upper_mark_eV": -2.2}, "O 2p": {"electrons_per_atom": 5.4, "centre_eV": -2.52, "lower_mark_eV": -5.9, "upper_mark_eV": -0.6}}, "shares_within_0.3_eV_of_the_valence_band_top_percent": {"O 2p": 79, "Zn 3d": 13, "Cd 4d": 6, "the rest": 2}, "shares_within_0.3_eV_of_the_conduction_band_bottom_percent": {"O 2p": 15, "Zn 3d": 1, "Cd 4d": 1, "the rest": 83}, "shares_of_the_highest_filled_state_percent": {"O 2p": 80, "Zn 3d": 12, "Cd 4d": 6, "the rest": 1}, "shares_of_the_lowest_empty_state_percent": {"O 2p": 2, "the rest": 98}}, "ground_state": {"method": "r²SCAN", "program": "our DFT code", "energy_above_hull_meV_per_atom": 74, "magnetic_order": "none"}, "notes_on_the_results": {"notes": ["At the conduction-band bottom the band is so light that few k-points lie near it, so the shares within 0.3 eV of it may be off by 10 points.", "The rest of the states lies in shells that aren't named, such as most elements' outer s, or in no orbital, as between the atoms. At the conduction-band bottom it is so large that the named shells are a poor description. Most metals' empty p shells aren't projected on, so their neighbours' counts and shares take in part of that weight.", "The remaining notes are on the crystal's structure and ground state.", "Another structure of this formula, one from Alexandria in space group Pna2_1, lies 33 meV per atom below the crystal."]}, "run_times": {"this_property": ["Our DFT code, r²SCAN single point with density of states (4 atoms, 486 k-points, 3,468-point k-mesh for the density of states): 17 s on 4 vCPUs (AMD EPYC)."]}}